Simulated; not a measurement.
{"formula": "ZrSiO4", "space_group": "I4_1/amd", "property": "relaxed structure and ground state", "method": {"name": "PBE", "program": "dft", "in_general": "The crystal is relaxed with density functional theory in a plane-wave PAW code, using PBE, a GGA functional, with spin. DFT starts from a learned potential's guess (PET-MAD or PET-OMat) where that lies near the starting structure, and from the starting structure too where the guess goes far. A few collinear magnetic orders are tried wherever a moment survives, and the relaxation keeps the starting symmetry unless such an order lowers it. All this is at 0 K, for perfectly ordered crystals, without zero-point energy, spin–orbit coupling, a Hubbard U or long-range dispersion forces."}, "values": {"volume_Å3_per_atom": 11.19, "density_g_per_cm3": 4.53, "formation_energy_eV_per_atom": -3.115, "band_gap_eV": 4.59, "least_direct_gap_eV": 4.8, "magnetic_order": "none"}, "structure": {"origin_choice": 2, "cell": {"a": 6.678, "c": 6.024}, "sites": [["Zr", "4a", 0, 0.75, 0.125], ["Si", "4b", 0, 0.25, 0.375], ["O", "16h", 0, 0.0662, 0.1947]], "relaxed_in": "PBE", "starting_structure": "a measured one from the Crystallography Open Database", "before_relaxation": {"space_group": "I4_1/amd", "origin_choice": 2, "cell": {"a": 6.614, "c": 5.985}, "sites": [["Zr", "4a", 0, 0.75, 0.125], ["Si", "4b", 0, 0.25, 0.375], ["O", "16h", 0, 0.0658, 0.1954]]}}, "measured": ["Measured at an unlisted temperature: a = 6.604 Å and c = 5.978 Å (Kolesov et al., European Journal of Mineralogy, 2001; COD 9005518). The relaxed volume is 3.0% larger. In the measured cell, the relaxed fractional coordinates put every atom within 0.01 Å of its measured place.", "The calculation began from the structure of COD 9002555 (Finch et al., American Mineralogist 86, 681, 2001)."], "notes_on_the_results": {"notes": ["Relaxed ZrSiO₄: space group I4_1/amd, 12 atoms in the primitive cell, 11.19 Å³ per atom, 4.53 g/cm³", "Neighbours: Zr has 8 O (4 at 2.15 and 4 at 2.28 Å). Si has 4 O at 1.64 Å [SiO₄ tetrahedron, angles 97 to 116°]. O has 1 Si at 1.64 Å and 2 Zr at 2.15 and 2.28 Å. The shortest Zr–Si distance is 3.01 Å, Zr–Zr 3.66 Å and Si–Si 3.66 Å.", "Formation energy: −3.115 eV per atom, from hcp Zr (space group P6_3/mmc), Si (space group Fd-3m) and O₂ molecules.", "Magnetism: no moments survive from a start with parallel spins.", "Band gap (PBE): 4.59 eV, indirect, from Γ to a point near k = (0.44, 0.4, 0.47). The least direct gap is 4.80 eV, at Γ. Here k is in the reciprocal axes of the conventional cell."]}, "run_times": {"this_calculation": ["PBE single point, 2 runs (12 atoms): 3 s (4×4×4 k-mesh, spin-polarised) and 7 s (7×7×7 k-mesh) on 4 vCPUs.", "PBE relaxation (12 atoms, 4×4×4 k-mesh, 8 steps): 7 s on 4 vCPUs (AMD EPYC).", "PBE single point with band energies, 3 runs (12 atoms, 4×4×4 k-mesh): from 2 s (bands at 15 k-points) to 4 s (bands at 11 k-points) on 4 vCPUs, summing to 9 s.", "Together these used 1.7 vCPU-minutes."]}}